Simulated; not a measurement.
{"material": "amorphous Al₇₆Ba₁₂Sr₁₂ oxynitride with 31% N", "family": "amorphous high-κ oxides", "design": {"base": "Al", "second": "Sr", "second_percent": 12, "third": "Ba", "third_percent": 12, "fourth": null, "fourth_percent": 0, "nitrogen": 31}, "nominal_atomic_percent": {"Al": 34.63, "Ba": 5.47, "N": 16.88, "O": 37.56, "Sr": 5.47}, "method": "One cell of this glass, which learned potentials quenched from the melt and DFT then relaxed. One cell's values scatter about the glass's. Springs kept the hot anions from pairing. So fast a quench leaves more disorder than a real glass has, and the composition may really crystallise or unmix. VASP then calculated the cells in r²SCAN+rVV10 at one k-point, without spin. A cell counts as relaxed if no force is over 0.15 eV/Å. A learned potential proposes how the ions follow a strain or a field, and directions in which it slides are pinned. That can leave one cell's modulus a fifth too high. The moduli are Voigt's averages, an upper bound. Neighbours are counted within 1.32 times the cation's usual distance to its three nearest anions, and their means are over the cations. The mean bond length averages each kind of bond's median. The formation energy is from the elements' crystals and molecules, whose runs had their own cutoff and k-meshes, with no correction. The electrons' responses are plain r²SCAN's. The spectrum is of independent electrons on a finer mesh, with the empty bands raised by HSE06's shift. Tauc's line is fitted where α is 30,000 to 200,000 per cm, and no gap is given where it ends well below the cells' lowest transitions. The index is at 633 nm, from ε∞ in a finite field, with that spectrum's dispersion.", "check_against_measurements": {"summary": "Against measurements on dense films and bulk glasses of oxides and oxynitrides, this method's mean error, and its root-mean-square error in a change, were: density 1% low and 5% (45 cases); Young's modulus 18% low and 21% (29 cases); index 1% high and 3% (34 cases); dielectric constant κ 3% low and 37% (76 cases); Tauc gap 13% low and 23% (31 cases, and 1 with no value). Over amorphous materials of all sorts, they were 1% high and 2% for 50 bond lengths, and 1% high and 13% for 53 coordination numbers. No formation energy or thermal conductivity was compared.", "properties": {"density": {"bar": "met", "least_change_taken_as_resolved": "12%"}, "Young's modulus": {"bar": "missed, with an error in a change of 21% (23% among films), against a bar of 11% and 64% for predicting no change", "least_change_taken_as_resolved": "26%"}, "refractive index": {"bar": "missed, with an error in a change of 4.1% among films, against a bar of 3.5% and 19% for predicting no change", "least_change_taken_as_resolved": "7%"}, "dielectric constant κ": {"bar": "missed, with an error in a change of 37% (45% among films), against a bar of 15% and 90% for predicting no change", "least_change_taken_as_resolved": "57%"}, "Tauc gap": {"bar": "missed, with an error in a change of 23%, against a bar of 9% and 39% for predicting no change", "least_change_taken_as_resolved": "26%"}, "mean bond length": {"bar": "missed, with an error in a change of 2.7% among films, against a bar of 2% and 22% for predicting no change", "least_change_taken_as_resolved": "4%"}, "mean coordination number": {"bar": "missed, with an error in a change of 13% (15% among films), against a bar of 10% and 69% for predicting no change", "least_change_taken_as_resolved": "17%"}}}, "atoms_in_the_cell": {"Al": 35, "Ba": 5, "N": 17, "O": 38, "Sr": 6}, "density_g_per_cm3": 3.729, "youngs_modulus_gpa": 122.764, "mean_coordination": 4.826, "mean_bond_length_angstrom": 2.131, "formation_energy_ev_per_atom": -2.592, "bulk_modulus_gpa": 98.345, "shear_modulus_gpa": 47.511, "failures": [], "structure_from_the_learned_potential": {"cubic_cell_side_angstrom": 11.016, "positions_angstrom": {"Al": [[10.464, 2.728, 7.635], [6.283, 2.062, 0.35], [10.222, 10.025, 10.811], [8.959, 4.523, 5.349], [0.248, 2.059, 5.119], [1.281, 0.814, 3.244], [10.789, 7.282, 9.193], [0.913, 1.432, 0.076], [9.666, 9.321, 7.686], [1.483, 9.842, 1.85], [7.5, 8.918, 4.031], [5.824, 0.034, 2.834], [6.83, 3.948, 2.893], [3.316, 9.182, 4.083], [1.995, 2.841, 9.198], [7.498, 3.83, 7.642], [1.333, 7.333, 1.239], [6.106, 2.213, 5.008], [6.653, 9.238, 7.333], [0.849, 0.28, 7.816], [4.649, 4.369, 9.499], [8.986, 1.527, 9.608], [1.465, 4.962, 10.884], [10.043, 4.595, 9.401], [8.197, 6.609, 7.754], [3.559, 9.309, 7.63], [9.1, 7.273, 5.121], [4.951, 10.484, 5.73], [7.321, 10.212, 9.844], [7.43, 8.763, 1.005], [9.948, 8.119, 2.325], [1.688, 5.198, 7.757], [10.898, 10.031, 4.628], [5.476, 7.553, 9.414], [2.37, 7.101, 9.21]], "Ba": [[1.432, 7.057, 5.216], [3.618, 3.059, 1.952], [3.8, 10.371, 10.571], [8.516, 0.571, 5.912], [10.609, 4.511, 2.58]], "N": [[7.905, 5.242, 6.598], [8.937, 3.238, 8.748], [9.261, 6.258, 9.216], [1.792, 0.638, 1.493], [6.945, 9.671, 2.505], [7.201, 1.061, 10.115], [0.617, 3.882, 8.452], [10.988, 9.13, 1.181], [1.067, 6.897, 7.925], [10.196, 0.924, 10.927], [3.786, 8.097, 8.99], [9.539, 8.825, 4.088], [6.214, 8.774, 10.609], [1.593, 9.936, 3.76], [10.57, 0.775, 4.037], [5.157, 10.225, 7.64], [8.069, 10.028, 8.139]], "O": [[5.318, 5.952, 10.202], [1.788, 3.134, 10.98], [4.511, 10.473, 3.86], [4.995, 3.15, 10.787], [1.613, 2.451, 4.001], [1.043, 1.686, 6.656], [6.845, 1.141, 3.837], [5.318, 0.981, 1.433], [3.54, 3.083, 8.471], [2.235, 5.659, 1.305], [8.523, 9.855, 0.128], [3.732, 7.509, 3.784], [10.699, 4.691, 0.039], [10.529, 9.086, 9.242], [7.334, 3.017, 1.438], [7.09, 2.54, 6.44], [0.233, 6.919, 2.564], [10.066, 5.831, 4.853], [5.991, 4.076, 8.42], [1.549, 1.159, 9.412], [2.153, 10.205, 8.009], [8.511, 7.438, 1.527], [4.841, 1.262, 5.77], [10.152, 1.019, 8.158], [2.631, 8.608, 1.287], [5.474, 3.562, 4.112], [10.802, 10.078, 6.486], [6.585, 7.505, 7.915], [3.578, 9.208, 5.841], [1.045, 6.986, 10.513], [7.438, 7.254, 4.554], [6.655, 9.646, 5.508], [9.201, 7.815, 6.823], [2.613, 5.107, 6.292], [2.731, 5.285, 9.483], [10.077, 3.151, 5.882], [6.098, 5.398, 2.287], [8.313, 3.936, 3.833]], "Sr": [[3.13, 2.881, 5.987], [4.51, 6.971, 1.537], [5.501, 6.051, 5.063], [7.537, 5.496, 0.209], [8.728, 0.74, 2.034], [5.508, 1.606, 8.229]]}}, "structure_relaxed_by_dft": {"cubic_cell_side_angstrom": 11.017, "positions_angstrom": {"Al": [[10.475, 2.718, 7.63], [6.27, 2.065, 0.349], [10.228, 10.015, 10.82], [8.971, 4.521, 5.344], [0.251, 2.063, 5.112], [1.281, 0.809, 3.238], [10.787, 7.278, 9.189], [0.922, 1.431, 0.068], [9.667, 9.332, 7.691], [1.49, 9.842, 1.846], [7.507, 8.921, 4.037], [5.825, 0.041, 2.842], [6.827, 3.96, 2.903], [3.316, 9.19, 4.086], [2.004, 2.848, 9.191], [7.501, 3.839, 7.639], [1.313, 7.342, 1.231], [6.103, 2.212, 5.014], [6.655, 9.243, 7.342], [0.849, 0.28, 7.812], [4.643, 4.378, 9.494], [8.994, 1.52, 9.605], [1.462, 4.968, 10.879], [10.04, 4.587, 9.4], [8.198, 6.616, 7.76], [3.551, 9.309, 7.635], [9.095, 7.266, 5.132], [4.958, 10.48, 5.739], [7.323, 10.21, 9.852], [7.431, 8.769, 1.013], [9.947, 8.103, 2.336], [1.688, 5.193, 7.742], [10.9, 10.032, 4.629], [5.481, 7.548, 9.422], [2.37, 7.093, 9.208]], "Ba": [[1.426, 7.072, 5.22], [3.605, 3.082, 1.953], [3.828, 10.385, 10.568], [8.515, 0.581, 5.914], [10.648, 4.485, 2.578]], "N": [[7.924, 5.253, 6.596], [8.94, 3.229, 8.74], [9.259, 6.252, 9.221], [1.799, 0.637, 1.487], [6.96, 9.685, 2.51], [7.201, 1.061, 10.125], [0.616, 3.885, 8.454], [11.003, 9.099, 1.18], [1.067, 6.886, 7.926], [10.203, 0.916, 10.93], [3.793, 8.086, 8.984], [9.541, 8.82, 4.094], [6.214, 8.771, 10.62], [1.595, 9.942, 3.756], [10.571, 0.773, 4.034], [5.153, 10.225, 7.653], [8.067, 10.044, 8.149]], "O": [[5.317, 5.951, 10.213], [1.789, 3.136, 10.978], [4.52, 10.468, 3.867], [4.971, 3.132, 10.771], [1.612, 2.455, 3.987], [1.039, 1.694, 6.655], [6.849, 1.142, 3.847], [5.316, 0.987, 1.442], [3.541, 3.094, 8.445], [2.229, 5.658, 1.308], [8.526, 9.851, 0.129], [3.729, 7.512, 3.789], [10.695, 4.679, 0.038], [10.525, 9.08, 9.248], [7.31, 3.029, 1.438], [7.085, 2.548, 6.444], [0.23, 6.899, 2.566], [10.073, 5.83, 4.85], [6.0, 4.087, 8.428], [1.553, 1.167, 9.4], [2.132, 10.18, 8.022], [8.503, 7.442, 1.531], [4.848, 1.254, 5.777], [10.159, 1.014, 8.159], [2.633, 8.609, 1.276], [5.473, 3.564, 4.116], [10.801, 10.086, 6.484], [6.59, 7.512, 7.928], [3.573, 9.215, 5.847], [1.046, 6.968, 10.509], [7.436, 7.259, 4.554], [6.66, 9.649, 5.519], [9.199, 7.827, 6.83], [2.608, 5.101, 6.271], [2.742, 5.276, 9.481], [10.078, 3.147, 5.878], [6.092, 5.409, 2.3], [8.324, 3.939, 3.821]], "Sr": [[3.138, 2.874, 5.973], [4.497, 6.974, 1.534], [5.489, 6.066, 5.053], [7.541, 5.497, 0.219], [8.717, 0.772, 2.024], [5.504, 1.611, 8.24]]}}, "run_times": ["melt and quench on the learned potential PET-MAD-S 1.6 (with VASP's single points, to correct its pressure), 6 runs (101 atoms): 5,353 to 6,092 s each on 4 vCPUs (AMD EPYC).", "r²SCAN+rVV10 relaxation in VASP, 6 runs (101 atoms): 281 to 743 s each on 16 vCPUs (AMD EPYC, Intel Xeon).", "r²SCAN response to a field in VASP, 4 runs (101 atoms): 1,222 to 1,414 s each on 16 vCPUs (AMD EPYC, Intel Xeon).", "r²SCAN+rVV10 force constants in VASP, 4 runs (101 atoms): 547 to 666 s each on 16 vCPUs (AMD EPYC).", "r²SCAN+rVV10 elastic constants in VASP, 6 runs (101 atoms): 837 to 1,368 s each on 16 vCPUs (AMD EPYC, Intel Xeon).", "HSE06 levels in VASP, 4 runs (101 atoms): 137 to 251 s each on 16 vCPUs (AMD EPYC, Intel Xeon).", "r²SCAN optical spectrum in VASP, 4 runs (101 atoms): 620 to 993 s each on 16 vCPUs (AMD EPYC)."]}